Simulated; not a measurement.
{"formula": "Sc2ZnIn5", "space_group": "Amm2", "property": "plasma frequency and Fermi velocity", "method": {"name": "r²SCAN", "program": "The DFT code and BoltzTraP2 26.3.1", "known_error": "In our tests on 28 metals, its plasma frequencies missed the measured ones by 13% in the median and were mostly too high, most of all in the magnets Fe and FeSn, at 1.7 and 2.6 times the measured."}, "notes": ["BoltzTraP2 interpolated the bands from 483 irreducible k-points. The sums over the Fermi surface are at 300 K, without spin–orbit coupling. The plasma frequency is Drude's, unscreened. All electrons are taken to have one mean free path λ, which isn't calculated. Correlations that make electrons heavier are left out."], "structure": {"cell": {"a": 5.121, "b": 6.315, "c": 10.724}, "sites": [["Sc", "2a", 0, 0, 0], ["Sc", "2b", 0.5, 0, 0.3309], ["Zn", "2a", 0, 0, 0.4964], ["In", "2b", 0.5, 0, 0.832], ["In", "4d", 0, 0.2477, 0.7479], ["In", "4e", 0.5, 0.2398, 0.5789]], "relaxed_in": "r²SCAN", "starting_structure": "a calculated one from the Open Quantum Materials Database"}, "values": {"plasma_frequency_eV": 4.46, "rms_fermi_velocity_1e5_m_per_s": 6.47, "resistivity_times_mean_free_path_1e-16_ohm_m2": 17.1, "lowest_plasma_frequency_eV": 4.31, "highest_plasma_frequency_eV": 4.55, "resistivity_times_mean_free_path_along_best_axis_1e-16_ohm_m2": 15.7, "resistivity_times_mean_free_path_along_worst_axis_1e-16_ohm_m2": 18.3}, "ground_state": {"method": "r²SCAN", "program": "dft", "energy_above_hull_meV_per_atom": 78, "magnetic_order": "none"}, "notes_on_the_results": {"notes": ["The plasma frequency is 4.55 eV along a, 4.53 along c and 4.31 along b, with a root mean square of 4.46. On their own k-mesh, these sums have 0.40 states per eV and atom at the Fermi level.", "The resistivity times λ is 15.7 × 10⁻¹⁶ Ω m² along a, 17.7 along c and 18.3 along b, with a harmonic mean of 17.1."]}, "run_times": {"this_property": ["r²SCAN single point with band energies (8 atoms, 256 k-points, bands at 80 k-points): 32 s on 4 vCPUs (AMD EPYC).", "r²SCAN single point with band energies, 4 runs (8 atoms, 256 k-points): from 10 s (bands at 204 k-points) to 23 s (bands at 320 k-points) on 16 vCPUs (AMD EPYC), summing to 73 s.", "BoltzTraP2, band interpolation and Boltzmann transport, 3 runs (8 atoms, 5 bands): from 8 s (80 irreducible k-points) to 9 s (483 irreducible k-points) on 4 vCPUs (AMD EPYC), summing to 26 s.", "Together these used 23 vCPU-minutes."]}}